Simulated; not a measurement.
{"formula": "Y2Zr2O5S2", "space_group": "I4/mmm", "property": "elastic stiffness", "method": {"name": "r²SCAN, from the stresses under strains of about 1% with the atoms relaxed, at 0 K", "program": "dft", "known_error": "In our tests of r²SCAN on semiconductors and insulators without moments, the bulk modulus was typically 6% from the measured one (167 crystals), and the shear modulus 4%, mostly too high (57)."}, "notes": ["The constants are the independent ones, in Voigt's notation, with x along a and y in the plane of a and b.", "The first three moduli are a polycrystal's, as Hill's means of Reuss's and Voigt's bounds, and they give the sound speeds and the Debye temperature. The hydrostatic bulk modulus is a single crystal's, in the limit of zero pressure. The minimum conductivity is Cahill's estimate of what vibrations alone would carry in the same solid fully disordered, at high temperature, and isn't the crystal's.", "An elastically stable crystal can still have unstable vibrations.", "The remaining notes are on the crystal's structure and ground state.", "The gap in r²SCAN is typically 20 to 30% too narrow, by our tests."], "values": {"bulk_modulus_GPa": 138, "shear_modulus_GPa": 53.4, "young_modulus_GPa": 142, "poisson_ratio": 0.33, "elastically_stable": true, "elastic_constants_GPa": {"C11": 238, "C12": 65.9, "C13": 104, "C33": 220, "C44": 33.4, "C66": 81.5}, "density_g_per_cm3": 4.57, "hydrostatic_bulk_modulus_GPa": 138, "bulk_modulus_bounds_GPa": [138, 138], "shear_modulus_bounds_GPa": [48.9, 57.9], "universal_anisotropy_index": 0.91, "bulk_over_shear_modulus": 2.59, "young_moduli_along_x_y_z_GPa": [188, 188, 149], "linear_compressibilities_along_x_y_z_per_TPa": [2.56, 2.56, 2.13], "longitudinal_sound_speed_km_per_s": 6.77, "transverse_sound_speed_km_per_s": 3.42, "mean_sound_speed_km_per_s": 3.83, "debye_temperature_K": 447, "minimum_lattice_thermal_conductivity_W_per_m_K": 1.2}, "structure": {"cell": {"a": 3.922, "c": 23.821}, "sites": [["Y", "4e", 0, 0, 0.3272], ["Zr", "4e", 0, 0, 0.0824], ["O", "2a", 0, 0, 0], ["O", "8g", 0, 0.5, 0.1083], ["S", "4e", 0, 0, 0.2077]], "relaxed_in": "r²SCAN", "starting_structure": "a calculated one from the Alexandria database"}, "ground_state": {"method": "r²SCAN", "program": "dft", "energy_above_hull_meV_per_atom": 36, "magnetic_order": "none"}, "run_times": {"this_property": ["r²SCAN relaxation in a fixed cell for the elastic constants, 4 runs (11 atoms, 128 k-points): from 12 s (5 steps) to 15 s (6 steps) on 16 vCPUs (AMD EPYC), summing to 53 s.", "r²SCAN relaxation in a fixed cell for the elastic constants (11 atoms, 128 k-points, 2 steps): 10 s on 4 vCPUs (AMD EPYC).", "Together these used 15 vCPU-minutes."]}}